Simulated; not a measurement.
{"formula": "La3PO3", "space_group": "C2/m", "property": "Bader charges", "method": {"name": "r²SCAN, with Bader's analysis of the density", "program": "our DFT code", "known_error": "In our tests on over 100 crystals, our DFT code's and VASP's mean charges of an element differed by 0.01 e in the median, and by about 0.3 e at most, in perchlorates, where our DFT code's match a calculation with all the electrons."}, "notes": ["Sites are numbered by element in the order of the structure's list, and are given only where an element's atoms differ by 0.05 e or more.", "A Bader charge is not an oxidation state: in a salt it's usually smaller, and in an alloy it also counts how the atoms share the space.", "Our own script averages the atoms' charges, and gives any maximum of the density on a bond between two like atoms of a non-metal or metalloid to those atoms.", "The remaining notes are on the crystal's structure and ground state.", "The gap in r²SCAN is typically 20 to 30% too narrow, by our tests."], "values": {"mean_charges_e": {"La": 1.98, "P": -1.79, "O": -1.38}, "charges_of_unlike_sites_e": {"O1": -1.39, "O2": -1.35, "O3": -1.42}, "mean_basin_volumes_Å3": {"La": 20.7, "P": 35.5, "O": 15.8}}, "structure": {"cell": {"a": 13.786, "b": 3.959, "c": 12.097, "beta": 118.63}, "sites": [["La", "4i", 0.1164, 0, 0.4542], ["La", "4i", 0.1286, 0, 0.8807], ["La", "4i", 0.3435, 0, 0.7921], ["P", "4i", 0.3707, 0, 0.3172], ["O", "4i", 0.0634, 0, 0.2097], ["O", "4i", 0.3126, 0, 0.5864], ["O", "4i", 0.3391, 0, 0.9923]], "relaxed_in": "r²SCAN", "starting_structure": "a calculated one from the Open Quantum Materials Database"}, "ground_state": {"method": "r²SCAN", "program": "our DFT code", "energy_above_hull_meV_per_atom": 50, "magnetic_order": "none"}, "run_times": {"this_property": ["Our DFT code, r²SCAN single point with Bader charges (14 atoms, 135 k-points): 31 s on 4 vCPUs (AMD EPYC)."]}}